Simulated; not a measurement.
{"formula": "La2Ni4InAl", "space_group": "P-3m1", "property": "optical response and colour of a metal", "method": {"name": "r²SCAN", "program": "dft", "known_error": "In our tests on 21 metals, its reflectance near 633 nm missed the measured one by 4 percentage points in the median, but by 19 to 28 in copper, TiN and AuAl₂, and in an earlier test by 38 in VN."}, "notes": ["The spectrum is that of independent particles, without local fields or spin–orbit coupling. The free electrons' damping isn't calculated, but taken as 0.1 eV. The transitions between bands are smeared by 0.1 eV, and their lifetimes, which would smooth peaks and dips, are left out.", "A reflectance is a flat surface's at normal incidence, and the colour is that of its mirror reflection in daylight. They and ε are means over polarisations. The film is free-standing and has that mean ε, and the sunlight is AM1.5G. The sphere is far smaller than the wavelength, and a value for a range is a mean over photon energy. The dip is the lowest clear local minimum from 390 to 750 nm, and its place is only rough.", "r²SCAN misplaces the f levels of La, so the transitions from or to them are unreliable.", "The lowest plasmon is taken as the first energy at which ε₁ rises through zero with an ε₂ under 2, or under 5 if that zero is sharp. The strongest peak of energy loss can lie far higher. Over 8 eV ε₁ often grazes zero, so the plasmon can be many eV wide, and another zero could have counted. Its energy hasn't been tested against measurement."], "values": {"unscreened_plasma_energy_of_free_electrons_eV": 4.28, "least_unscreened_plasma_energy_over_polarisations_eV": 3.23, "polarisation_of_plasmon_and_onset": "across c", "lowest_plasmon_eV": 12.31, "interband_onset_eV": null, "reflectance_percent": {"450 nm": 46, "550 nm": 53, "633 nm": 58, "650 nm": 57}, "permittivity_at_633_nm": {"ε1": -4.1, "ε2": 19}, "dip_in_reflectance": {"wavelength_nm": 740, "reflectance_percent": 53}, "interband_ε2": {"0.5 eV": 47, "0.75 eV": 26, "1 eV": 25, "1.25 eV": 21, "1.5 eV": 17, "2 eV": 18, "3 eV": 11, "5 eV": 6.8}, "plasmonic_quality_−ε1/ε2_at_633_nm": 0.22, "colour_CIELAB": {"L*": 79, "a*": 0, "b*": 7, "C*": 7}, "sunlight_absorbed_by_an_opaque_piece_percent": 41, "daylight_through_a_10_nm_film_percent": 30, "width_of_hyperbolic_range_eV": 0.0, "absorption_of_a_small_sphere_in_water_um2_per_um3": {"400 to 700 nm": 20, "700 to 1350 nm": 6.3}, "mean_interband_ε2_from_800_to_2500_nm": 25}, "structure": {"cell": {"a": 4.333, "c": 9.516}, "sites": [["La", "2d", "1/3", "2/3", 0.2555], ["Ni", "2d", "1/3", "2/3", 0.5411], ["Ni", "2d", "1/3", "2/3", 0.954], ["In", "1a", 0, 0, 0], ["Al", "1b", 0, 0, 0.5]], "relaxed_in": "r²SCAN", "starting_structure": "a calculated one from the Open Quantum Materials Database"}, "ground_state": {"method": "r²SCAN", "program": "dft", "energy_above_hull_meV_per_atom": 74, "magnetic_order": "none"}, "notes_on_the_results": {"notes": ["The free electrons' plasma energy is 4.28 eV (4.7 across c and 3.2 along c). The plasmon is given for light polarised across c, where the crystal conducts best. With the transitions between bands, the lowest plasmon lies at 12.31 eV, where that polarisation's ε₁ rises through zero and ε₂, with the free electrons' part, is 0.82.", "Up to 8 eV, the mean ε₂ of the transitions between bands has a local peak of 5.6 at 6.1 eV. For light polarised across c, the ε₂ of the transitions between bands is already over 1 at 0.3 eV, the lowest energy that is looked at, so no onset is given. A clear window, in which it stays under 1 just above the plasmon, is looked for only where the plasmon lies under 5 eV.", "The absorption of a small sphere of it in water has no strong, clear peak between 0.5 and 5 eV, but rises to 70 μm² per μm³ by 5 eV. The sphere's plasmon needs ε₁ near −3.5 and a small ε₂.", "From 0.76 eV to 1.91 eV, ε₁ is negative for one polarisation and positive for another, and that is the widest of several such stretches. But to count as hyperbolic it has to be larger in size than ε₂ in both, and no such range is 0.05 eV wide. Within that stretch it comes nearest at 1.06 eV, where ε is −22 + 26i across c and 11 + 24i along c."]}, "run_times": {"this_property": ["r²SCAN single point with independent-particle optics (8 atoms, 450 k-points, 147 bands, k·p interpolation between the k-points): 73 s on 4 vCPUs (AMD EPYC)."]}}